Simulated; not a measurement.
{"formula": "Sc2ZrNi3", "space_group": "Cmmm", "property": "plasma frequency and Fermi velocity", "method": {"name": "r²SCAN", "program": "The DFT code and BoltzTraP2 26.3.1", "known_error": "In our tests on 28 metals, its plasma frequencies missed the measured ones by 13% in the median and were mostly too high, most of all in the magnets Fe and FeSn, at 1.7 and 2.6 times the measured."}, "notes": ["BoltzTraP2 interpolated the bands from 2356 irreducible k-points. The sums over the Fermi surface are at 300 K, without spin–orbit coupling. The plasma frequency is Drude's, unscreened. All electrons are taken to have one mean free path λ, which isn't calculated. Correlations that make electrons heavier are left out."], "structure": {"cell": {"a": 4.469, "b": 13.537, "c": 3.159}, "sites": [["Sc", "4i", 0, 0.3301, 0], ["Zr", "2a", 0, 0, 0], ["Ni", "2c", 0.5, 0, 0.5], ["Ni", "4j", 0, 0.1581, 0.5]], "relaxed_in": "r²SCAN", "starting_structure": "a calculated one from the Alexandria database"}, "values": {"plasma_frequency_eV": 5.18, "rms_fermi_velocity_1e5_m_per_s": 4.67, "resistivity_times_mean_free_path_1e-16_ohm_m2": 8.99, "lowest_plasma_frequency_eV": 4.72, "highest_plasma_frequency_eV": 5.45, "resistivity_times_mean_free_path_along_best_axis_1e-16_ohm_m2": 8.24, "resistivity_times_mean_free_path_along_worst_axis_1e-16_ohm_m2": 10.6}, "ground_state": {"method": "r²SCAN", "program": "dft", "energy_above_hull_meV_per_atom": 37, "magnetic_order": "none"}, "notes_on_the_results": {"notes": ["The plasma frequency is 5.45 eV along c, 5.35 along a and 4.72 along b, with a root mean square of 5.18. On their own k-mesh, these sums have 0.75 states per eV and atom at the Fermi level.", "The resistivity times λ is 8.24 × 10⁻¹⁶ Ω m² along a, 8.48 along c and 10.6 along b, with a harmonic mean of 8.99."]}, "run_times": {"this_property": ["r²SCAN single point with band energies, 4 runs (6 atoms, 432 k-points): from 13 s (bands at 149 k-points) to 22 s (bands at 320 k-points) on 4 vCPUs (AMD EPYC), summing to 75 s.", "r²SCAN single point with band energies, 4 runs (6 atoms, 432 k-points): from 7 s (bands at 351 k-points) to 15 s (bands at 908 k-points) on 16 vCPUs (AMD EPYC), summing to 48 s.", "BoltzTraP2, band interpolation and Boltzmann transport, 4 runs (6 atoms, 6 bands): from 5 s (149 irreducible k-points) to 28 s (2,356 irreducible k-points) on 4 vCPUs (Intel Xeon), summing to 46 s.", "Together these used 21 vCPU-minutes."]}}